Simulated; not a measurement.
{"formula": "KYbW2O8", "space_group": "C2/c", "property": "a calculation that gave no result", "of": "relaxed structure and ground state", "method": {"name": "SCAN", "program": "VASP 6.6.1", "in_general": "The crystal is relaxed with density functional theory in VASP, a plane-wave PAW code, using SCAN, a meta-GGA functional, with spin. DFT starts from a learned potential's guess (PET-MAD or PET-OMat) where that lies near the starting structure, and from the starting structure too where the guess goes far. A few collinear magnetic orders are tried wherever a moment survives, and the relaxation keeps the starting symmetry unless such an order lowers it. All this is at 0 K, for perfectly ordered crystals, without zero-point energy, spin–orbit coupling, a Hubbard U or long-range dispersion forces. VASP gives the energies, forces and stresses, and our own optimiser moves the atoms and the cell, with the stress corrected for the finite cutoff."}, "notes": ["Its times may leave out other runs that it had begun."], "structure": {"relaxed_in": null, "starting_structure": "a calculated one from the Materials Project", "before_relaxation": {"space_group": "C2/c", "cell": {"a": 11.215, "b": 10.847, "c": 7.488, "beta": 131.01}, "sites": [["K", "4e", 0, 0.2136, 0.25], ["Yb", "4e", 0, 0.7749, 0.25], ["W", "8f", 0.1947, 0.4967, 0.7015], ["O", "8f", 0.01, 0.3902, 0.961], ["O", "8f", 0.1493, 0.1068, 0.7021], ["O", "8f", 0.1848, 0.4412, 0.4371], ["O", "8f", 0.1944, 0.1422, 0.1247]]}}, "notes_on_the_results": {"notes": ["The electrons did not reach self-consistency."]}, "run_times": {"this_calculation": ["The learned potential PET-MAD, first guess at the structure, which DFT may not use (24 atoms): 14 s on 4 vCPUs (AMD EPYC).", "VASP, SCAN single point, with its SCF unconverged, 2 runs (24 atoms, 16 k-points, spin-polarised, light settings): 3.5 to 3.6 h each on 4 vCPUs (AMD EPYC).", "VASP, check of an input that wasn't run, unfinished: 2 s on 4 vCPUs (AMD EPYC).", "VASP, check of an input that wasn't run, unfinished, 3 runs: 2 to 3 s each on 16 vCPUs (AMD EPYC), summing to 7 s.", "VASP, SCAN single point (24 atoms, 16 k-points, spin-polarised, light settings): 3.3 h on 4 vCPUs (AMD EPYC).", "The learned potential PET-OMat, finite-difference Hessian to precondition DFT's relaxation, 3 runs (24 atoms): 10 to 14 s each on 4 vCPUs (AMD EPYC), summing to 37 s.", "VASP, SCAN relaxation, with its SCF unconverged, 4 runs (24 atoms, 16 k-points, spin-polarised): 60 min to 1.7 h each on 16 vCPUs (AMD EPYC), summing to 5.1 h.", "VASP, SCAN relaxation, 2 runs (24 atoms, 16 k-points, spin-polarised): 1.9 h (8 steps) and 3.7 h (14 steps) on 16 vCPUs (AMD EPYC).", "Together these used 213 vCPU-hours."]}}